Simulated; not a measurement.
{"formula": "Rh2MnSn", "space_group": "Fm-3m", "property": "pair of antisites", "of": {"defect": "Mn and Sn on each other's sites", "charge": 0}, "method": {"name": "r²SCAN supercell, relaxed in a fixed cell", "program": "dft", "known_error": "It wasn't checked against measurement; in our tests larger cells changed it by up to 0.52 eV, and may change it by more where the two atoms aren't neighbours or leave their sites."}, "notes": ["Two nearby atoms of unlike elements, from among Mn, Rh and Sn, were exchanged in a ferromagnetic supercell of 64 atoms that repeats every 10.8 Å, and all atoms were relaxed in the fixed cell.", "The values leave out spin–orbit coupling.", "The remaining notes are on the crystal's structure and ground state.", "r²SCAN can give a metal moments that are too large, or that the real one lacks, and can choose the wrong order."], "values": {"energy_to_exchange_two_nearby_atoms_eV": 1.26}, "structure": {"cell": {"a": 6.253}, "sites": [["Rh", "8c", 0.25, 0.25, 0.25], ["Mn", "4a", 0, 0, 0], ["Sn", "4b", 0.5, 0.5, 0.5]], "relaxed_in": "r²SCAN", "starting_structure": "a measured one from the Crystallography Open Database"}, "ground_state": {"method": "r²SCAN", "program": "dft", "energy_above_hull_meV_per_atom": 0, "magnetic_order": "ferromagnetic"}, "notes_on_the_results": {"notes": ["The cheapest pair is Mn–Sn (3.13 Å), whose exchange takes 1.26 eV.", "The mean distance to the atoms that were nearest to each site goes from 2.71 to 2.69 Å with Sn on Mn's site (8 Rh) and from 2.71 to 2.69 Å with Mn on Sn's site (8 Rh).", "The exchanged atoms' moments: Mn +4.1 μB, against +4.0 on its own site. Each is counted in a sphere whose size follows the atom's shortest bond, so part of a change can come from that.", "A learned potential (PET-OMat) gave DFT its first guesses, and found no other low minimum by pushing the atoms around this pair, leaving aside any in which it goes back. Also relaxed: Mn–Rh (2.71 Å), 1.27 eV higher. That comparison is only on the relaxation's coarser k-points. A further pair was relaxed only with that potential, which puts Rh–Sn (2.71 Å) higher, though it can misrank them."]}, "run_times": {"this_property": ["The learned potential PET-OMat, relaxations of a supercell with an antisite pair (64 atoms, 3 defect positions): 32 s on 16 vCPUs (AMD EPYC).", "r²SCAN relaxation in a fixed cell, 3 runs (64 atoms, 3×3×3 k-mesh, spin-polarised): from 53 s (3 steps) to 1.9 min (5 steps) on 16 vCPUs (AMD EPYC), summing to 4.5 min.", "r²SCAN single point, 3 runs (spin-polarised): from 10 s (4 atoms, 432 k-points) to 6.4 min (64 atoms, 3×3×3 k-mesh) on 4 vCPUs (Intel Xeon), summing to 6.7 min.", "r²SCAN single point, 3 runs (64 atoms, 3×3×3 k-mesh, spin-polarised): 57 to 99 s each on 16 vCPUs (AMD EPYC), summing to 3.6 min.", "r²SCAN single point (64 atoms, 6×6×6 k-mesh, spin-polarised): 11 s on one H100 GPU.", "Together these used 2.7 vCPU-hours and 11 s of an H100.", "Its runs, timed or not, include those on the perfect crystal."]}}